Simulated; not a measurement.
{"formula": "SnGeO4", "space_group": "Cmmm", "property": "spin–orbit splittings at the band edges", "method": {"name": "r²SCAN with spin–orbit coupling", "program": "dft", "known_error": "In our tests on 11 semiconductors with no atom heavier than tellurium, r²SCAN's split-off energies were typically 5% under the measured ones (in Carrier and Wei, arXiv:cond-mat/0403409), while its gaps are usually too narrow, and its spin splittings have had only one test against measurement (Sakano et al., arXiv:1205.3005)."}, "notes": ["The bands, and so the gap, were made self-consistent with spin–orbit coupling, with no atom moved.", "The crystal has an inversion, which with time reversal keeps every level twofold, so no band's spins are split.", "The remaining notes are on the crystal's structure and ground state.", "The gap of an oxide of Zn, Cd, In or tetravalent Sn in r²SCAN is often half the real one."], "structure": {"cell": {"a": 6.428, "b": 6.544, "c": 3.043}, "sites": [["Sn", "2a", 0, 0, 0], ["Ge", "2c", 0.5, 0, 0.5], ["O", "4h", 0.2085, 0, 0.5], ["O", "4i", 0, 0.3166, 0]], "relaxed_in": "r²SCAN", "starting_structure": "a calculated one from the Open Quantum Materials Database"}, "values": {"r²SCAN_gap_without_the_coupling_eV": 1.83, "r²SCAN_gap_with_the_coupling_eV": 1.84, "valence_top_at": "Γ", "conduction_bottom_at": "Γ", "valence_spin_splitting_meV": 0, "valence_spin_splitting_coefficient_α_eV_Å": 0, "conduction_spin_splitting_meV": 0, "conduction_spin_splitting_coefficient_α_eV_Å": 0}, "ground_state": {"method": "r²SCAN", "program": "dft", "energy_above_hull_meV_per_atom": 51, "magnetic_order": "none"}, "notes_on_the_results": {"notes": ["Without the coupling, neither edge is a threefold level that lies clear of the other bands, so no split-off energy is given."]}, "run_times": {"this_property": ["r²SCAN+SOC single point with band energies (6 atoms, 128 k-points, with a search for the band edges): 31 s on 16 vCPUs (Intel Xeon)."]}}